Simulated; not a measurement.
{"material": "amorphous SiO₂/largely crystalline HfO₂ with an oxide layer of 75% P and 25% Pa", "family": "dipole layers between amorphous silica and largely crystalline hafnia", "design": {"dopant": "P", "codopant": "Pa", "share": 25}, "added_cations_1e14_per_cm2": {"P": 5.44, "Pa": 1.81}, "method": "Learned potentials made this structure. NEP89 quenched the two films, and PET-MAD relaxed them, and then, with every mass set to 25 u, melted the middle of the stack at 5000 K, held it at 3200 K for 4.5 ps, cooled it to 1400 K in 9 ps and then to 100 K, and relaxed it. r²SCAN at 500 eV (PAW, Γ point, dipole correction) then relaxed it for up to 12 steps, towards 0.12 eV/Å. Atoms tagged 0 stayed where the potentials put them, and those tagged 2 moved as one body. The undoped stacks' and crystalline oxides' values were calculated beforehand in the DFT code, with the same PAW files. A threshold shift is the vacuum step of a blank, which is the same stack with a layer of HfO₂, less this stack's. In trials with P alone, no chain of bonds joined the silica to the hafnia in 3 of 16 cells. The shift of such a cell is that of two separate faces with the oxide between them, and not of a bonded gate stack.", "check_against_measurements": "This method missed its check: for six elements, differences between mean shifts were 0.32 V off, where 0.25 was allowed and predicting no change gives 0.44. That supports a large change's direction, and not its size. The other quantities are unchecked. No measured shift was compared for P. No measured shift was compared for Pa.", "limits": "There is no silicon channel, gate metal or fixed charge, and the layer was put at the interface by hand. The potentials have no explicit long-range electrostatics. PET-MAD's energies favour large dipoles more than r²SCAN's do, so it probably exaggerates differences between layers. The slab's free faces can set its gap. The melt's height is fixed by an assumed volume for each oxide, which the added thickness mostly repeats.", "note": "This is one small glass. Its step scatters from glass to glass by 0.6 to 1.2 V, depending on the layer, so only the mean of many is a prediction. A state's shares are as the DFT code divides it among the atoms, and another division would give other shares.", "zero_of_the_shifts": "The blank only adds HfO₂ to HfO₂, which should shift nothing, yet its vacuum step lies 0.26 ± 0.05 V from that of the stack with no layer, for an unknown cause. So the zero of these shifts is unsure by about that much, and those from the blank were mostly more negative than the measured ones.", "threshold_shift_of_all_cells_V": {"mean": -0.594, "standard_error": 0.094, "cells": 126, "mean_from_the_stack_with_no_layer": -0.326}, "r2SCAN": {"vacuum_step_hafnia_less_silica_eV": -1.918, "slab_gap_eV": 2.36, "highest_filled_state_shares": {"O": 0.95, "Si": 0.05, "Hf": 0.0, "P": 0.0, "Pa": 0.0}, "lowest_empty_state_shares": {"O": 0.08, "Si": 0.0, "Hf": 0.0, "P": 0.0, "Pa": 0.92}, "threshold_shift_V": -0.468, "largest_force_left_eV_per_angstrom": 0.111, "dopants": {"P": {"effective_coordination_number": 3.97, "oxygen_bond_angstrom": 1.536, "share_of_its_oxygens_on_Si": 0.25, "share_of_its_oxygens_on_Hf": 0.5}, "Pa": {"effective_coordination_number": 5.28, "oxygen_bond_angstrom": 2.162, "share_of_its_oxygens_on_Si": 0.33, "share_of_its_oxygens_on_Hf": 0.17}}, "Si_O_Si_bridges": 41, "oxygens_on_one_Si": 16, "O_O_bonds": 0}, "structure_from_the_learned_potentials": {"cell_angstrom": [10.5, 10.5, 30.0], "elements": "O Si Si Si O O O Si O O O Si Si O Si O Si Si Si O Si O O Si O O O Si Si O O O O O Si O O Si O O Si O O O O Si O O Si O O O O Si O Si O O O Si Si O O Si O O O O O O O O Hf O O Hf O O O O Hf O O Hf Hf O Hf O O O Hf O Hf O O O O O Hf O Hf O O O Hf O O Hf O O Hf Hf O O Hf O O O O Hf Hf O O O O Hf O Hf O O Hf O O O Hf O O O Hf O Hf O O Hf O O O P O O P Pa O O P O O P O O O P Pa O P O O O O O O O", "tags": "1110001111100100011011100101100111000101100000110010101100000111001000012121221112122112221111122121211122121111212222112211112222121122222211211111111111111111111111111111", "positions_angstrom": [[4.696, 2.728, 11.899], [3.726, 3.787, 11.19], [6.404, 7.346, 9.059], [1.159, 3.825, 5.856], [6.919, 7.622, 5.871], [6.469, 1.469, 6.093], [10.347, 4.17, 9.765], [10.248, 4.302, 11.361], [10.418, 2.724, 11.754], [7.235, 9.914, 10.645], [5.251, 8.167, 9.796], [8.874, 3.632, 6.181], [10.361, 4.846, 8.356], [2.766, 6.054, 14.482], [3.841, 4.795, 5.659], [1.033, 4.197, 7.442], [7.846, 0.888, 6.77], [7.989, 0.678, 9.932], [3.948, 9.12, 9.964], [4.77, 3.497, 5.26], [7.283, 5.292, 11.283], [1.362, 0.53, 10.694], [1.77, 1.691, 13.213], [8.081, 8.376, 6.755], [1.217, 0.791, 8.092], [8.811, 4.951, 11.683], [1.856, 8.238, 7.273], [2.117, 3.366, 17.25], [0.438, 0.066, 9.338], [8.982, 2.022, 6.474], [10.392, 9.069, 8.725], [6.427, 4.035, 10.907], [6.681, 5.726, 12.798], [5.484, 7.355, 14.626], [2.26, 1.358, 6.99], [3.602, 4.779, 7.258], [3.718, 9.927, 8.483], [1.315, 1.899, 11.604], [2.317, 4.683, 5.067], [9.587, 0.63, 9.996], [6.35, 2.539, 11.796], [7.567, 8.204, 8.314], [1.594, 2.268, 5.841], [10.159, 4.002, 5.229], [4.715, 6.122, 5.338], [6.066, 3.047, 6.143], [10.143, 6.416, 15.288], [7.442, 1.985, 10.653], [0.318, 7.854, 7.748], [0.245, 6.421, 8.522], [2.792, 8.198, 10.679], [8.157, 9.908, 6.214], [7.151, 3.348, 19.065], [4.162, 3.597, 8.201], [2.322, 3.001, 11.035], [5.988, 10.167, 11.661], [7.372, 3.883, 5.619], [3.384, 2.216, 7.802], [7.768, 0.681, 8.356], [3.17, 9.232, 7.106], [5.41, 7.195, 6.348], [4.088, 4.131, 9.669], [7.151, 6.445, 10.179], [4.097, 8.524, 17.95], [5.585, 6.609, 7.862], [2.811, 0.039, 6.213], [4.527, 10.28, 10.955], [9.612, 7.793, 6.628], [8.996, 4.578, 7.504], [4.389, 8.449, 6.416], [5.712, 3.369, 7.715], [6.257, 0.972, 12.53], [4.204, 10.49, 24.504], [3.528, 8.556, 13.456], [5.676, 10.492, 23.12], [5.469, 3.206, 18.178], [2.912, 8.748, 24.877], [8.197, 6.99, 22.925], [5.514, 9.328, 17.512], [6.844, 8.71, 21.299], [3.204, 3.632, 20.83], [8.2, 3.491, 22.926], [7.431, 5.2, 21.268], [4.204, 3.491, 24.507], [6.788, 5.244, 23.411], [1.762, 6.997, 19.131], [0.67, 5.26, 19.315], [5.672, 6.992, 23.117], [0.105, 1.74, 24.928], [0.105, 8.742, 24.93], [0.442, 8.488, 19.823], [6.96, 6.789, 19.079], [0.57, 1.908, 19.619], [9.338, 1.37, 20.458], [9.317, 2.715, 16.88], [2.951, 10.492, 22.919], [5.352, 8.74, 24.932], [1.693, 8.56, 21.26], [9.456, 3.491, 24.508], [1.615, 1.808, 17.676], [1.538, 5.245, 23.405], [4.48, 2.66, 19.71], [1.732, 1.971, 21.152], [5.702, 1.371, 17.311], [1.542, 1.743, 23.404], [0.42, 6.994, 23.114], [5.298, 4.55, 14.56], [6.792, 1.741, 23.412], [0.796, 0.799, 15.247], [9.244, 8.95, 20.689], [8.003, 7.102, 20.809], [1.254, 10.327, 16.943], [5.676, 3.492, 23.12], [1.676, 5.266, 21.151], [1.54, 8.744, 23.403], [0.425, 10.493, 23.114], [0.103, 5.242, 24.93], [5.35, 5.242, 24.933], [2.04, 3.634, 19.103], [8.138, 3.314, 20.742], [9.454, 6.992, 24.507], [8.202, 10.485, 22.927], [8.554, 5.363, 17.733], [9.803, 6.67, 19.884], [9.999, 3.705, 19.891], [7.881, 10.49, 20.857], [2.949, 3.494, 22.923], [9.459, 10.489, 24.506], [8.163, 5.244, 24.881], [8.165, 1.744, 24.882], [7.11, 8.659, 15.464], [2.909, 5.247, 24.876], [7.525, 10.275, 16.584], [4.213, 5.342, 20.644], [6.79, 8.742, 23.41], [2.945, 7.001, 22.921], [0.424, 3.494, 23.115], [2.913, 1.744, 24.876], [4.201, 6.993, 24.505], [5.353, 1.741, 24.933], [3.136, 6.985, 20.741], [4.122, 8.234, 19.525], [8.163, 8.741, 24.883], [4.163, 5.708, 15.77], [2.938, 9.541, 17.44], [0.666, 8.015, 13.646], [0.813, 5.37, 11.99], [4.97, 8.611, 13.842], [3.654, 4.012, 17.07], [6.951, 1.75, 21.343], [1.118, 2.124, 14.558], [9.579, 4.328, 15.954], [4.065, 7.2, 17.047], [5.452, 9.731, 14.779], [10.29, 7.884, 14.88], [7.711, 4.902, 14.91], [6.995, 3.235, 13.238], [7.207, 6.079, 17.759], [3.577, 5.256, 11.899], [5.92, 8.766, 12.597], [0.973, 4.609, 17.254], [6.445, 0.081, 17.636], [2.294, 6.823, 12.488], [10.399, 2.994, 14.315], [6.654, 4.591, 13.868], [7.278, 7.196, 16.703], [0.474, 10.272, 18.801], [6.025, 5.154, 17.359], [7.051, 0.09, 19.008], [0.333, 8.696, 16.1], [8.865, 8.463, 14.57], [2.068, 2.943, 15.485]]}, "structure_after_r2SCAN": {"cell_angstrom": [10.5, 10.5, 30.0], "elements": "O Si Si Si O O O Si O O O Si Si O Si O Si Si Si O Si O O Si O O O Si Si O O O O O Si O O Si O O Si O O O O Si O O Si O O O O Si O Si O O O Si Si O O Si O O O O O O O O Hf O O Hf O O O O Hf O O Hf Hf O Hf O O O Hf O Hf O O O O O Hf O Hf O O O Hf O O Hf O O Hf Hf O O Hf O O O O Hf Hf O O O O Hf O Hf O O Hf O O O Hf O O O Hf O Hf O O Hf O O O P O O P Pa O O P O O P O O O P Pa O P O O O O O O O", "tags": "1110001111100100011011100101100111000101100000110010101100000111001000012121221112122112221111122121211122121111212222112211112222121122222211211111111111111111111111111111", "positions_angstrom": [[4.706, 2.714, 11.891], [3.743, 3.778, 11.181], [6.413, 7.339, 9.053], [1.159, 3.825, 5.856], [6.919, 7.622, 5.871], [6.469, 1.469, 6.093], [10.378, 4.154, 9.761], [10.278, 4.286, 11.353], [10.449, 2.715, 11.772], [7.262, 9.92, 10.642], [5.268, 8.166, 9.8], [8.874, 3.632, 6.181], [10.361, 4.846, 8.356], [2.833, 6.081, 14.466], [3.841, 4.795, 5.659], [1.033, 4.197, 7.442], [7.846, 0.888, 6.77], [8.003, 0.688, 9.924], [3.969, 9.121, 9.955], [4.77, 3.497, 5.26], [7.311, 5.29, 11.279], [1.373, 0.513, 10.695], [1.855, 1.7, 13.19], [8.081, 8.376, 6.755], [1.217, 0.791, 8.092], [8.84, 4.936, 11.667], [1.856, 8.238, 7.273], [2.201, 3.359, 17.24], [0.439, 0.067, 9.329], [8.982, 2.022, 6.474], [10.392, 9.069, 8.725], [6.432, 4.043, 10.925], [6.747, 5.717, 12.813], [5.54, 7.362, 14.629], [2.26, 1.358, 6.99], [3.602, 4.779, 7.258], [3.718, 9.927, 8.483], [1.345, 1.89, 11.591], [2.317, 4.683, 5.067], [9.6, 0.647, 9.988], [6.36, 2.532, 11.792], [7.567, 8.204, 8.314], [1.594, 2.268, 5.841], [10.159, 4.002, 5.229], [4.715, 6.122, 5.338], [6.066, 3.047, 6.143], [10.196, 6.407, 15.359], [7.45, 1.994, 10.646], [0.318, 7.854, 7.748], [0.245, 6.421, 8.522], [2.826, 8.191, 10.697], [8.157, 9.908, 6.214], [7.185, 3.355, 19.064], [4.162, 3.597, 8.201], [2.334, 3.0, 11.011], [6.013, 10.167, 11.652], [7.372, 3.883, 5.619], [3.384, 2.216, 7.802], [7.768, 0.681, 8.356], [3.17, 9.232, 7.106], [5.41, 7.195, 6.348], [4.1, 4.142, 9.669], [7.162, 6.445, 10.182], [4.176, 8.523, 17.946], [5.585, 6.609, 7.862], [2.811, 0.039, 6.213], [4.551, 10.276, 10.95], [9.612, 7.793, 6.628], [8.996, 4.578, 7.504], [4.389, 8.449, 6.416], [5.712, 3.369, 7.715], [6.274, 0.968, 12.527], [4.262, 10.479, 24.486], [3.585, 8.518, 13.432], [5.734, 10.48, 23.101], [5.521, 3.202, 18.154], [2.969, 8.736, 24.858], [8.254, 6.978, 22.907], [5.595, 9.316, 17.489], [6.905, 8.697, 21.281], [3.249, 3.622, 20.809], [8.257, 3.479, 22.908], [7.494, 5.19, 21.254], [4.262, 3.48, 24.489], [6.846, 5.232, 23.392], [1.821, 6.989, 19.11], [0.723, 5.258, 19.292], [5.729, 6.98, 23.099], [0.163, 1.729, 24.909], [0.162, 8.731, 24.911], [0.491, 8.476, 19.798], [7.039, 6.786, 19.049], [0.611, 1.913, 19.582], [9.387, 1.365, 20.424], [9.493, 2.722, 16.963], [3.008, 10.48, 22.9], [5.41, 8.728, 24.914], [1.731, 8.538, 21.244], [9.514, 3.479, 24.489], [1.715, 1.798, 17.662], [1.595, 5.234, 23.387], [4.525, 2.656, 19.68], [1.761, 1.973, 21.123], [5.765, 1.37, 17.292], [1.599, 1.731, 23.386], [0.478, 6.983, 23.096], [5.354, 4.559, 14.563], [6.849, 1.73, 23.394], [0.913, 0.772, 15.222], [9.302, 8.938, 20.675], [8.066, 7.094, 20.791], [1.347, 10.33, 16.948], [5.734, 3.48, 23.102], [1.722, 5.255, 21.124], [1.598, 8.732, 23.384], [0.483, 10.481, 23.095], [0.16, 5.231, 24.912], [5.407, 5.231, 24.915], [2.1, 3.637, 19.077], [8.198, 3.303, 20.721], [9.512, 6.98, 24.488], [8.26, 10.474, 22.908], [8.613, 5.34, 17.7], [9.858, 6.668, 19.853], [10.055, 3.708, 19.878], [7.94, 10.481, 20.84], [3.006, 3.482, 22.905], [9.516, 10.477, 24.488], [8.22, 5.232, 24.862], [8.223, 1.732, 24.863], [7.159, 8.666, 15.453], [2.966, 5.236, 24.858], [7.596, 10.276, 16.568], [4.252, 5.332, 20.625], [6.847, 8.73, 23.392], [3.002, 6.989, 22.902], [0.481, 3.482, 23.096], [2.97, 1.733, 24.857], [4.259, 6.982, 24.487], [5.41, 1.73, 24.914], [3.186, 6.978, 20.719], [4.194, 8.231, 19.522], [8.22, 8.729, 24.865], [4.209, 5.72, 15.756], [3.026, 9.552, 17.445], [0.716, 7.956, 13.665], [0.837, 5.362, 11.988], [5.017, 8.615, 13.837], [3.728, 4.018, 17.068], [7.013, 1.741, 21.329], [1.231, 2.107, 14.554], [9.656, 4.299, 15.958], [4.127, 7.2, 17.046], [5.47, 9.739, 14.774], [10.354, 7.865, 14.918], [7.788, 4.827, 14.909], [7.008, 3.211, 13.234], [7.276, 6.074, 17.73], [3.58, 5.239, 11.916], [5.974, 8.772, 12.601], [1.06, 4.598, 17.216], [6.512, 0.082, 17.619], [2.321, 6.813, 12.469], [10.51, 2.989, 14.344], [6.707, 4.571, 13.87], [7.371, 7.197, 16.673], [0.526, 10.262, 18.777], [6.089, 5.161, 17.331], [7.114, 0.092, 18.99], [0.428, 8.687, 16.107], [8.936, 8.457, 14.604], [2.193, 2.915, 15.474]]}, "run_times": ["melt and quench of 2 cells with the learned potential PET-MAD, 64 runs (172 atoms): 2,131 to 17,304 s each on 4 vCPUs (AMD EPYC, Intel Xeon).", "r²SCAN relaxation, 128 runs (172 atoms): 285 to 2,963 s each on 16 vCPUs (AMD EPYC, Intel Xeon).", "HSE06 single point, 4 runs (172 atoms): 396 to 627 s each on 16 vCPUs (AMD EPYC)."]}